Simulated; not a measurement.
{"formula": "Y3NbFe8", "space_group": "R3m", "property": "magnetocrystalline anisotropy and orbital moments", "method": {"name": "r²SCAN with spin–orbit coupling, in the projected form, by second variation, summed by tetrahedra, without the spins' canting", "program": "dft", "known_error": "On 20 ferromagnetic metals in our tests, given their measured structures and orders, it had the measured easy direction for 16 and the anisotropy constant within a factor of two for 10, but another order can reverse its sign. r²SCAN has no unique form for spins that can tilt. On 60 random magnets with small cells, in the DFT code but with smearing, older PAW data and coarser k-meshes, the spin–orbit part in its multicollinear form, which we trust less, differed from the projected form's by a median of 21%, and had the other sign for 6."}, "notes": ["In the calculated order, spins are parallel out to 2.61 Å, and opposed in all of the Fe4–Nb pairs at 2.93 Å and in all of the Fe3–Nb pairs at 2.99 Å. An element's sites are numbered as they come in the structure. The real crystal's pattern can be another.", "The anisotropy field is 2K/M, the magnetic hardness is √(K/μ₀M²), and the bound on the energy product is for a coercivity as large as that field.", "The anisotropy is for 0 K, and includes the dipolar energy. We haven't tested the orbital moments against measurements.", "The remaining notes are on the crystal's structure and ground state.", "r²SCAN puts the magnetic metals Cr, Fe and Co too low in energy beside many of their compounds, so one that has been made can seem unstable, most of all where that element is among its competing phases.", "r²SCAN can give a metal moments that are too large, or that the real one lacks, and can choose the wrong order."], "values": {"anisotropy_constant_MJ_per_m3": 0.14, "anisotropy_energy_meV_per_magnetic_atom": 0.019, "easy_axis": "c", "direction_is_clear_of_the_k_point_error": true, "anisotropy_field_T": 0.42, "magnetic_hardness_parameter": 0.49, "bound_on_the_energy_product_kJ_per_m3": 149, "spin_magnetisation_T": 0.87, "orbital_moments_μB": {"spins along c": {"Y1": -0.008, "Y2": -0.006, "Y3": -0.003, "Nb": -0.029, "Fe1": 0.043, "Fe2": 0.045, "Fe3": 0.048, "Fe4": 0.047}, "spins along a": {"Y1": -0.004, "Y2": -0.007, "Y3": -0.008, "Nb": -0.03, "Fe1": 0.047, "Fe2": 0.049, "Fe3": 0.047, "Fe4": 0.046}}}, "structure": {"cell": {"a": 5.126, "c": 25.099}, "sites": [["Y", "3a", 0, 0, 0], ["Y", "3a", 0, 0, 0.1258], ["Y", "3a", 0, 0, 0.5021], ["Nb", "3a", 0, 0, 0.6264], ["Fe", "3a", 0, 0, 0.313], ["Fe", "3a", 0, 0, 0.8133], ["Fe", "9b", 0.166, 0.834, 0.8987], ["Fe", "9b", 0.1679, 0.8321, 0.3941]], "relaxed_in": "r²SCAN", "starting_structure": "a calculated one from the Alexandria database"}, "ground_state": {"method": "r²SCAN", "program": "dft", "energy_above_hull_meV_per_atom": 51, "magnetic_order": "ferrimagnetic"}, "notes_on_the_results": {"notes": ["Spin–orbit coupling is added to the collinear state by second variation. In r²SCAN the spin moments within atomic spheres are Y1 −0.43, Y2 −0.54, Y3 −0.52, Nb −1.46, Fe1 2.56, Fe2 2.59, Fe3 2.58, Fe4 2.57 μB. The magnetic atoms are taken to be those of Nb, Fe1, Fe2, Fe3 and Fe4.", "The easy axis is c. Spins at right angles to it, along a, cost 0.0190 meV per magnetic atom more, so K = 0.144 MJ/m³, to within about 0.018 from the k-points and how they are summed.", "In meV per magnetic atom, the energy along a less that along c is made of +0.0159 from spin–orbit coupling in second variation with smearing, +0.0031 from removing the smearing and +0.0000 from the dipolar fields between the atoms (without a sample's shape). Half the change in each element's spin–orbit energy is Y −0.0034, Nb +0.0149, Fe +0.0044. That splits what two elements cause together equally between them, and would add up to the first part if second order were exact.", "Orbital moments are means over a site's atoms, projected on orthogonalised (Löwdin) atomic orbitals, in second variation, and positive where parallel to the atom's spin.", "The dipolar part is summed over the spin density of the run without spin–orbit coupling. It leaves out each atom's field on itself, taking an atom to be all the points that lie nearest to it. With touching spheres as the atoms, it would be −0.0001 meV per magnetic atom, in place of +0.0000.", "In its projected form, r²SCAN sees the spin density only along the direction that is being tested, so a tilt of the spins away from that direction has no exchange field. Symmetry lets the spins cant when they lie along some of these directions. The projected form leaves out the energy of that canting, which can exceed the whole anisotropy, and reverse its sign.", "The finest k-mesh has 2,048 points. The directions' energies are summed on it by tetrahedra, which have no smearing but converge more slowly with the k-mesh. The density, the spin and orbital moments and the elements' shares have a Gaussian smearing of 0.1 eV. The PAW data and the cutoff, of 561 eV, are the defaults of the DFT code."]}, "run_times": {"this_property": ["r²SCAN single point (12 atoms, 256 k-points, spin-polarised): 42 s on 4 vCPUs (Intel Xeon).", "NumPy and SciPy, dipolar sum over the spin density: 7 s on 4 vCPUs (Intel Xeon).", "r²SCAN single point with force-theorem magnetic anisotropy, continued from the converged state (12 atoms, 256 k-points, 2,048-point k-mesh for the non-self-consistent bands, spin-polarised): 8.8 min on 4 vCPUs (Intel Xeon).", "Together these used 38 vCPU-minutes."]}}